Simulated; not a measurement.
{"material": "MgPd5P", "structure_type": "space group P4/mmm", "space_group": "P4/mmm (123)", "method": "Plane-wave PAW DFT, on a perfect, fully ordered crystal. r²SCAN, PBEsol and RPBE each relaxed it at 0 K within its space group, and searched its primitive cell for a lower electronic or magnetic state. Each keeps its own lattice. The main method is r²SCAN, whose lattice and moments any further method takes, with no such search. Spin–orbit coupling is left out unless it's named. Each film or square line is a flawless single crystal at 295 K, with the bulk's bands, and with walls that are assumed to scatter every electron diffusely. Grain boundaries, liners, surface states and confinement are left out, so the narrowest widths only show that model's limit. It's solved in the relaxation-time approximation, in which each state takes the transport time of the nearest patch of the Fermi surface in the bulk's full Boltzmann solution for scattering by phonons. A mean is over 192 evenly spread orientations, as for long grains in series.", "lab_check": "This model passed its lab check on elemental metals' films. With diffuse faces the main method differed from 16 measured rises in resistivity of thin single-crystal films, of 6 elemental metals and nearly all from one laboratory, by 39% on average (12 too low), where our limit for passing is 50%, and gave about half of the one magnet's. It differed from 12 less certain values by a factor of 1.5 on average. An earlier study of this model missed a stricter limit on more films. Lines are unchecked. No compound has a firm check.", "conventional_cell_by_method": {"r²SCAN": {"a_A": 3.9072, "c_A": 6.9078}, "PBEsol": {"a_A": 3.8842, "c_A": 6.8564}, "RPBE": {"a_A": 3.9736, "c_A": 7.0288}}, "primitive_cell_in_r²SCAN": {"vectors_A": [[3.9072, 0.0, 0.0], [0.0, 3.9072, 0.0], [0.0, 0.0, 6.9078]], "fractional_sites": [["Mg", 0.0, 0.0, 0.0], ["Pd", 0.5, 0.5, 0.0], ["Pd", 0.0, 0.5, 0.2963], ["Pd", 0.5, 0.0, 0.2963], ["Pd", 0.0, 0.5, 0.7037], ["Pd", 0.5, 0.0, 0.7037], ["P", 0.5, 0.5, 0.5]]}, "largest_difference_from_a_fuller_solution_on_the_Cartesian_axes_at_5_to_20_nm_percent": {"r²SCAN": 0.8, "PBEsol": 1.2, "RPBE": 0.8, "r²SCAN with spin–orbit coupling": 0.8}, "widths_nm": [2, 3, 4, 5, 7, 10, 15, 20, 30, 50], "mean_resistivity_uohm_cm": {"r²SCAN": {"bulk": 11.3, "film": [53.0, 40.7, 34.2, 30.0, 25.1, 21.1, 17.9, 16.2, 14.5, 13.1], "line": [109.0, 77.2, 61.0, 51.2, 39.8, 31.2, 24.4, 21.0, 17.6, 14.9]}, "PBEsol": {"bulk": 12.1, "film": [54.5, 42.0, 35.4, 31.2, 26.1, 22.1, 18.8, 17.1, 15.4, 14.0], "line": [110.0, 78.0, 61.9, 52.1, 40.8, 32.2, 25.4, 21.9, 18.5, 15.8]}, "RPBE": {"bulk": 12.6, "film": [56.1, 43.3, 36.4, 32.1, 26.9, 22.8, 19.4, 17.7, 15.9, 14.5], "line": [114.0, 80.6, 63.8, 53.7, 42.0, 33.1, 26.1, 22.6, 19.1, 16.3]}, "r²SCAN with spin–orbit coupling": {"bulk": 11.5, "film": [53.8, 41.4, 34.7, 30.5, 25.5, 21.5, 18.2, 16.5, 14.7, 13.3], "line": [111.0, 78.2, 61.8, 51.9, 40.4, 31.7, 24.8, 21.3, 17.9, 15.2]}}, "least_and_most_of_the_orientations_tried_in_r²SCAN_uohm_cm": {"film": {"5 nm": [15.3, 39.4], "10 nm": [12.2, 26.8], "20 nm": [10.5, 19.7]}, "line": {"5 nm": [21.8, 61.5], "10 nm": [15.6, 36.4], "20 nm": [12.3, 23.8]}}, "by_top_face_in_r²SCAN_uohm_cm": {"(001), with the current along [100]": {"film": {"5 nm": 23.8, "10 nm": 18.8, "20 nm": 15.8}, "line": {"5 nm": 44.5, "10 nm": 28.7, "20 nm": 20.5}}, "(001), with the current at right angles to [100]": {"film": {"5 nm": 23.8, "10 nm": 18.8, "20 nm": 15.8}, "line": {"5 nm": 44.5, "10 nm": 28.7, "20 nm": 20.5}}, "(100), with the current along [010]": {"film": {"5 nm": 27.3, "10 nm": 20.5, "20 nm": 16.7}, "line": {"5 nm": 44.5, "10 nm": 28.7, "20 nm": 20.5}}, "(100), with the current at right angles to [010]": {"film": {"5 nm": 15.3, "10 nm": 12.2, "20 nm": 10.5}, "line": {"5 nm": 21.8, "10 nm": 15.6, "20 nm": 12.3}}, "(110), with the current along [1-10]": {"film": {"5 nm": 39.4, "10 nm": 26.8, "20 nm": 19.7}, "line": {"5 nm": 54.5, "10 nm": 33.9, "20 nm": 23.0}}, "(110), with the current at right angles to [1-10]": {"film": {"5 nm": 15.7, "10 nm": 12.5, "20 nm": 10.7}, "line": {"5 nm": 21.9, "10 nm": 15.6, "20 nm": 12.3}}, "(101), with the current along [010]": {"film": {"5 nm": 29.1, "10 nm": 21.4, "20 nm": 17.0}, "line": {"5 nm": 44.8, "10 nm": 29.0, "20 nm": 20.7}}, "(101), with the current at right angles to [010]": {"film": {"5 nm": 29.9, "10 nm": 20.1, "20 nm": 14.8}, "line": {"5 nm": 41.2, "10 nm": 25.3, "20 nm": 17.2}}, "(111), with the current along [1-10]": {"film": {"5 nm": 38.8, "10 nm": 26.2, "20 nm": 19.3}, "line": {"5 nm": 55.1, "10 nm": 34.2, "20 nm": 23.2}}, "(111), with the current at right angles to [1-10]": {"film": {"5 nm": 25.0, "10 nm": 17.2, "20 nm": 13.1}, "line": {"5 nm": 35.0, "10 nm": 22.1, "20 nm": 15.6}}}, "mean_resistivity_of_a_10_nm_line": {"range_across_methods_as_percent_of_their_mean": 5.9, "over_copper's_in_the_same_functional": {"r²SCAN": 3.84, "PBEsol": 4.01, "RPBE": 3.81, "r²SCAN with spin–orbit coupling": 3.9}}, "mean_resistivity_of_a_5_nm_line": {"range_across_methods_as_percent_of_their_mean": 4.8, "over_copper's_in_the_same_functional": {"r²SCAN": 3.53, "PBEsol": 3.63, "RPBE": 3.48, "r²SCAN with spin–orbit coupling": 3.57}}, "run_times": ["r²SCAN relaxation of the crystal, with a search for lower electronic states, in the DFT code (7 atoms): 85 s on 32 vCPUs (Intel Xeon).", "PBEsol relaxation of the crystal, with a search for lower electronic states, in the DFT code (7 atoms): 44 s on 32 vCPUs (Intel Xeon).", "RPBE relaxation of the crystal, with a search for lower electronic states, in the DFT code (7 atoms): 69 s on 32 vCPUs (Intel Xeon).", "r²SCAN phonons and phonon-limited resistivity, in the DFT code (7 atoms): 70 s on one H100.", "PBEsol phonons and phonon-limited resistivity, in the DFT code (7 atoms): 59 s on one H100.", "RPBE phonons and phonon-limited resistivity, in the DFT code (7 atoms): 59 s on one H100.", "r²SCAN with spin–orbit coupling phonons and phonon-limited resistivity, in the DFT code (7 atoms): 209 s on one H100."]}